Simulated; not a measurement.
{"step": "HCN* → CH* + N*", "face": "ZrSi₂(021)", "about": "Part of a network of reactions for the thermal atomic layer deposition of ZrSi2 on itself. The slab was cut from the crystal at rev-vdW-DF2's lattice (a = 3.698, b = 14.789, c = 3.674 Å), and is 8.9 Å thick, with its lowest 56% of atoms held and Si outermost. In rev-vdW-DF2 it had the lowest surface energy, by only 2.8%, of 36 endings of 9 low-index faces that aren't polar, each in its smallest cell, at chemical potentials midway between those of the film's equilibria with its two neighbouring solids. In rev-vdW-DF2's tests of this slab with Cl, CO and an adatom, a finer k-mesh than the energies' moved an energy of adsorption by up to 0.02 eV (1.3%), a wider cell (where the site was the same) by 0.03 eV (2.3%), and more held layers by 0.10 eV (7.1%), where the percentages are of those energies' mean size. By rev-vdW-DF2's static energies this ending would take up more Si even at the film's Si-poor limit, so a lone fragment here binds to a face that would probably be partly covered.", "method": "Plane-wave PAW DFT in our DFT code. rev-vdW-DF2 made the structures and vibrations, from starts that learned potentials proposed, and r²SCAN+rVV10, optB88-vdW and RPBE are single points on those structures. optB88-vdW is close kin to rev-vdW-DF2, so their agreement shows little, and RPBE has no dispersion, so it binds large fragments too weakly. A star marks what is adsorbed. Each fragment is alone in its cell on a clean face, where a film that grows is crowded and rough. Energies are electronic, with no zero-point energy unless they say so. The slab is Zr18Si36, with its lowest 30 atoms held, in a cell of 0.92 nm² by 25 Å, with a dipole correction. Its k-mesh is 2×2 shifted for structures and 3×3 for energies, which are extrapolated from a Gaussian smearing of 0.2 eV. Each energy had a search for lower electronic states. rev-vdW-DF2's also tested for a magnet, and the other methods have spin only where it found one. Wavenumbers are with the slab held still, so by the reduced mass the stretch of a bond to one of its atoms is too low, by up to about half where that atom is much the lighter. Reactants and products are each at their lowest found, and apart, from runs that aren't among those timed here. Free molecules and solids were relaxed in rev-vdW-DF2 too, in cells and meshes of their own, and each method has one cutoff for them and the slab. Atoms count as bonded within 1.22 times the sum of their covalent radii plus 0.1 Å, and hollows of different stacking aren't told apart.", "search": "The learned potential PET-MAD began 18 scans and 40 guesses with the bonds half made, and refined the lowest, which it also tried at 24 other places. Another learned potential climbed from 32 copies of the lowest tops. DFT tried 3 of the lowest paths, and a lower one may exist. Moves between sites and conformers are taken to be faster than the step. One calculator jumped between all these structures, which is the likely cause of any warning on its trajectory's energy.", "known_errors": ["Against 15 barriers of small molecules on Ru, Rh, Ir and NiAl, derived from measurements (three are those of functionals that match molecular beams, one of them RPBE), the mean absolute error was 0.41 eV (46% of the mean size) in rev-vdW-DF2, 0.50 (55%) in r²SCAN+rVV10, 0.35 (39%) in optB88-vdW and 0.16 (18%) in RPBE. On average rev-vdW-DF2 put the 7 from the gas 0.56 eV (77%) too low, the 5 splittings on the surface 0.29 eV (31%) too low and the 3 recombinations 0.28 eV (22%) too high. In rev-vdW-DF2, 29 differences between them of over 0.2 eV (0.87 on average) were 58% off, and 86% had the right sign. So rev-vdW-DF2 missed our pass mark (0.2 eV and 25%, with differences under 50% off and 85% right in sign). RPBE met it. Trends between faces are barely tested. No measured case had a halogen, a precursor or a large ligand, or was on Mo or a silicide.", "A random 162 steps were searched again on PET-MAD alone, about three times as hard and from another seed. In rev-vdW-DF2 its top was over 0.1 eV lower (about 14% of a typical barrier) in 24, and that much higher in 11. Only 10 of the lower ones were converged saddles that lead to the products, and those were at most 0.5 eV lower.", "As a test of the program alone, VASP made r²SCAN+rVV10 single points on the same structures for 1099 steps of smaller fragments without spin. Its barriers differed from our DFT code's by a mean 0.004 eV (0.6% of their mean size), and by at most 0.03."], "outcome": "The top is a saddle that was converged on DFT's forces, with a negative curvature along its mode. DFT relaxations from its two sides gave the structures before and after it. Those could stop at 0.05 eV/Å, so either may be a shelf and no true minimum.", "top_above_the_reactants_eV": {"rev-vdW-DF2": 1.24, "r²SCAN+rVV10": 1.39, "optB88-vdW": 1.2, "RPBE": 1.18, "range": "0.21 eV, 17% of their mean size (0.19 eV without RPBE)"}, "top_above_the_free_molecule_eV": {"rev-vdW-DF2": -0.57, "r²SCAN+rVV10": -0.54, "optB88-vdW": -0.59, "RPBE": 0.23, "range": "0.82 eV, 170% of their mean size (0.05 eV without RPBE)", "signs": "differ, but only by RPBE's"}, "reaction_energy_eV": {"rev-vdW-DF2": -1.09, "r²SCAN+rVV10": -1.2, "optB88-vdW": -1.09, "RPBE": -1.12, "range": "0.11 eV, 10% of their mean size (0.11 eV without RPBE)", "signs": "agree"}, "rates": {"about": "By transition-state theory, at kT/h over the highest in free energy of the top and the two sides, with no tunnelling, diffusion or count of equivalent paths. Where two fragments meet, a constant is per site, and is to be multiplied by both coverages. The adsorbate's atoms vibrate harmonically on a rigid slab, with imaginary modes and those under 50 cm⁻¹ raised to that, which understates the entropy of what is loosely bound.", "°C": [200, 300, 400], "forward": {"rev-vdW-DF2_zero_point_change_to_the_top_eV": -0.09, "rev-vdW-DF2_prefactor_over_the_top_at_300_°C_per_s": "1.1e+13", "log10_rate_constant_per_s": {"rev-vdW-DF2": [0.7, 2.9, 4.5], "r²SCAN+rVV10": [-1.0, 1.6, 3.3], "optB88-vdW": [1.1, 3.3, 4.8], "RPBE": [1.3, 3.4, 4.9], "range": [2.3, 1.8, 1.6], "range_without_RPBE": [2.1, 1.7, 1.5]}}, "backward": {"rev-vdW-DF2_zero_point_change_to_the_top_eV": -0.04, "rev-vdW-DF2_prefactor_over_the_top_at_300_°C_per_s": "7.8e+12", "log10_rate_constant_per_s": {"rev-vdW-DF2": [-11.7, -7.3, -4.3], "r²SCAN+rVV10": [-14.4, -9.6, -6.2], "optB88-vdW": [-11.2, -6.9, -4.0], "RPBE": [-11.3, -7.1, -4.1], "range": [3.2, 2.7, 2.2], "range_without_RPBE": [3.2, 2.7, 2.2]}}, "from_the_gas": {"about": "Of an ideal gas that is trapped at every collision, and then either leaves or takes this step, on 15 sites a nm².", "collisions_per_site_and_s_at_10_Pa": [16000.0, 14000.0, 13000.0], "log10_chance_per_collision": {"rev-vdW-DF2": [0.0, 0.0, -0.1], "r²SCAN+rVV10": [0.0, -0.1, -0.2], "optB88-vdW": [0.0, 0.0, -0.1], "RPBE": [-6.3, -5.9, -5.5], "range": [6.3, 5.9, 5.4], "range_without_RPBE": [0.0, 0.1, 0.1]}}}, "in_rev-vdW-DF2": {"apart": {"HCN*": "C to 1 Si and 1 Zr; N to 1 Si and 2 Zr", "CH*": "C to 2 Si and 2 Zr", "N*": "N to 2 Si and 2 Zr"}, "along_the_path": {"before": {"eV_against_the_top_on_the_structures_mesh": -1.16, "parting_C1–N3_Å": 1.4, "bonded": "C to 1 Si and 1 Zr; N to 1 Si and 2 Zr"}, "top": {"eV_against_the_top_on_the_structures_mesh": 0.0, "parting_C1–N3_Å": 2.16, "bonded": "C to 1 Si and 1 Zr; N to 1 Si and 2 Zr"}, "after": {"eV_against_the_top_on_the_structures_mesh": -0.18, "parting_C1–N3_Å": 2.84, "bonded": "C to 1 Si and 1 Zr; N to 1 Si and 2 Zr"}}, "at_the_top": {"bonds_to_the_slab_Å": {"C1–Si(s)": [1.83], "C1–Zr(s)": [2.2], "N3–Si(s)": [1.76], "N3–Zr(s)": [2.15, 2.28]}, "own_bonds_Å": {"C1–H2": 1.09}, "bader_charge_e": -2.56, "bader_charges_e": {"C1": -1.07, "H2": 0.1, "N3": -1.59}, "work_function_eV": {"clean": 4.95, "with_it": 4.85}, "d_band_centre_of_the_bonded_atoms_when_clean_eV": 1.31, "largest_move_of_a_slab_atom_Å": 0.22, "wavenumbers_cm-1": "219i 306 348 421 495 553 638 783 3111", "structure_Å": "C1 0.00 0.00 0.73; H2 -0.12 -0.01 1.81; N3 -2.05 -0.57 0.34; Zr(s) -0.95 0.84 -1.07; Si(s) 1.30 -0.72 -0.34; Zr(s) -2.85 -2.07 -0.98; Si(s) -3.46 0.46 0.20"}}, "notes": ["No barrier was sought between the gas and its adsorbed state."], "run_times": ["a search for a fragment's poses with the learned potential PET-MAD (57 atoms): 157 s on 16 vCPUs (Intel Xeon).", "a search for a step's saddles with the learned potential PET-MAD (57 atoms): 1,041 s on 16 vCPUs (AMD EPYC).", "rev-vdW-DF2 search for a saddle and its ends in our DFT code, with the learned potential PET-MAD choosing the steps (57 atoms): 314 s on 16 vCPUs (AMD EPYC).", "rev-vdW-DF2 relaxation of a slab in our DFT code (54 atoms): 18 s on 16 vCPUs (AMD EPYC).", "rev-vdW-DF2 single point on a slab in our DFT code, with a search for lower electronic states, 3 runs (54 to 57 atoms): 11 to 119 s each on 16 vCPUs (AMD EPYC).", "r²SCAN+rVV10 single point on a slab in our DFT code, with a search for lower electronic states, 2 runs (54 to 57 atoms): 105 to 195 s each on 16 vCPUs (Intel Xeon).", "optB88-vdW single point on a slab in our DFT code, with a search for lower electronic states, 2 runs (54 to 57 atoms): 31 to 50 s each on 16 vCPUs (AMD EPYC, Intel Xeon).", "RPBE single point on a slab in our DFT code, with a search for lower electronic states, 2 runs (54 to 57 atoms): 16 to 27 s each on 16 vCPUs (AMD EPYC).", "searches for saddles and their ends with a learned potential, and not DFT (57 atoms): 16 s on one shared H100.", "rev-vdW-DF2 force constants of an adsorbate by finite differences in our DFT code (57 atoms): 146 s on 16 vCPUs (AMD EPYC)."]}